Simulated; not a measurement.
{"formula": "BaAg2Al2", "space_group": "I4/mmm", "property": "Bader charges", "method": {"name": "r²SCAN, with Bader's analysis of the density", "program": "our DFT code", "known_error": "In our tests on over 100 crystals, our DFT code's and VASP's mean charges of an element differed by 0.01 e in the median, and by about 0.3 e at most, in perchlorates, where our DFT code's match a calculation with all the electrons."}, "notes": ["A Bader charge is not an oxidation state: in a salt it's usually smaller, and in an alloy it also counts how the atoms share the space.", "Our own script averages the atoms' charges, and gives any maximum of the density on a bond between two like atoms of a non-metal or metalloid to those atoms.", "Electrons between the atoms, as in an electride, count as an atom's unless the density has a maximum there."], "values": {"mean_charges_e": {"Ba": 1.26, "Ag": -1.53, "Al": 0.9}, "mean_basin_volumes_Å3": {"Ba": 27.2, "Ag": 30.9, "Al": 15.4}}, "structure": {"cell": {"a": 4.479, "c": 11.937}, "sites": [["Ba", "2a", 0, 0, 0], ["Ag", "4e", 0, 0, 0.3693], ["Al", "4d", 0, 0.5, 0.25]], "relaxed_in": "r²SCAN", "starting_structure": "a calculated one from the Open Quantum Materials Database"}, "ground_state": {"method": "r²SCAN", "program": "our DFT code", "energy_above_hull_meV_per_atom": 88, "magnetic_order": "none"}, "run_times": {"this_property": ["Our DFT code, r²SCAN single point with Bader charges (5 atoms, 864 k-points): 13 s on 4 vCPUs (AMD EPYC)."]}}